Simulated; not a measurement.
{"formula": "Ca2IrC", "space_group": "P4/mmm", "property": "Bader charges", "method": {"name": "r²SCAN, with Bader's analysis of the density", "program": "our DFT code", "known_error": "In our tests on over 100 crystals, our DFT code's and VASP's mean charges of an element differed by 0.01 e in the median, and by about 0.3 e at most, in perchlorates, where our DFT code's match a calculation with all the electrons."}, "notes": ["A Bader charge is not an oxidation state: in a salt it's usually smaller, and in an alloy it also counts how the atoms share the space.", "Our own script averages the atoms' charges, and gives any maximum of the density on a bond between two like atoms of a non-metal or metalloid to those atoms.", "Electrons between the atoms, as in an electride, count as an atom's unless the density has a maximum there.", "The values leave out spin–orbit coupling."], "caution": "The crystal's structure or ground state is in some doubt; see the notes after the results.", "structure": {"cell": {"a": 5.111, "c": 3.817}, "sites": [["Ca", "2e", 0, 0.5, 0.5], ["Ir", "1a", 0, 0, 0], ["C", "1b", 0, 0, 0.5]], "relaxed_in": "r²SCAN", "starting_structure": "a calculated one from the Alexandria database"}, "values": {"mean_charges_e": {"Ca": 1.28, "Ir": -1.19, "C": -1.37}, "mean_basin_volumes_Å3": {"Ca": 20.1, "Ir": 44.5, "C": 14.7}}, "ground_state": {"method": "r²SCAN", "program": "our DFT code", "energy_above_hull_meV_per_atom": 49, "magnetic_order": "ferromagnetic", "kind_of_order_is_decided_in_this_method": false}, "notes_on_the_results": {"notes": ["The remaining notes are on the crystal's structure and ground state.", "The magnetic order is undecided, since no order with opposed spins was tried. DFT often gives a metal weak moments that the real one lacks, so this one's may not be real."]}, "run_times": {"this_property": ["Our DFT code, r²SCAN single point with Bader charges (4 atoms, 1,944 k-points, spin-polarised): 77 s on 4 vCPUs (Intel Xeon)."]}}